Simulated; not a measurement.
{"formula": "Ti4CuAuN2", "space_group": "P-6m2", "property": "Mössbauer parameters", "of": {"nucleus": "197Au"}, "method": {"name": "r²SCAN", "program": "dft", "known_error": "Those of linear gold(I) were 11 to 38% too small, and those of square-planar gold(III) up to 1.9 mm/s off, most of all where the measured one is near zero."}, "notes": ["Spin–orbit coupling is left out, which can move the gradients at and beside Au. In our tests it moved some heavy elements' by next to nothing, and Bi's in Bi₂Se₃ by over half.", "The line was fitted to shifts from −1.47 to +2.45 mm/s, so one outside that range may be further off."], "structure": {"cell": {"a": 2.993, "c": 13.263}, "sites": [["Ti", "2g", 0, 0, 0.33], ["Ti", "2h", "1/3", "2/3", 0.157], ["Cu", "1a", 0, 0, 0], ["Au", "1d", "1/3", "2/3", 0.5], ["N", "2i", "2/3", "1/3", 0.2441]], "relaxed_in": "r²SCAN", "starting_structure": "a calculated one from the Open Quantum Materials Database"}, "values": {"sites": {"Au": {"isomer_shift_mm_per_s": null, "quadrupole_splitting_mm_per_s": -3.67, "Vzz_1e21_V_per_m2": -34.6, "asymmetry": 0, "Vzz_axis": "along c"}}}, "ground_state": {"method": "r²SCAN", "program": "dft", "energy_above_hull_meV_per_atom": 103, "magnetic_order": "none"}, "notes_on_the_results": {"notes": ["The parameters are for atoms at rest. Velocities are for the γ ray of 77.3 keV. The splitting has the sign of eQVzz, for the ground level's tabulated quadrupole moment Q of +547 mb (Stone, IAEA, INDC(NDS)-0833, 2021).", "At Au the isomer shift comes out as +3.40 mm/s.", "By Löwdin's projections in the DFT code, Au's d orbitals hold 9.59 electrons, and dxy + dx²−y² − (dxz + dyz)/2 − dz² is +0.08, with z along the axis of Vzz. These counts move charge from anions to cations, so they compare only between sites with like neighbours, and to about 0.03 electron. A positive imbalance makes Vzz more positive, but uneven p orbitals, which aren't counted, often outweigh it.", "The isomer shift is against a source in Pt, from the density at the nucleus by a straight line that is fitted to the measured shifts of 12 sites. It misses those by nearly a fifth of their range, so the shift isn't given as a value."]}, "run_times": {"this_property": ["r²SCAN single point with electric field gradients (8 atoms, 5,103 k-points): 3.2 min on 4 vCPUs (Intel Xeon).", "r²SCAN single point with electric field gradients on a coarser k-mesh as a check (8 atoms, 2,205 k-points): 45 s on 4 vCPUs (Intel Xeon).", "r²SCAN single point (8 atoms, 1,156 k-points): 43 s on 4 vCPUs (Intel Xeon).", "Together these used 19 vCPU-minutes."]}}